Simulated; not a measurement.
{"formula": "Ca4Sn5Ge2", "space_group": "P2/m", "property": "relaxed structure and formation energy", "method": {"name": "r²SCAN", "program": "dft", "known_error": "On alloys and other crystals with few anions or none in our tests, it missed measured formation enthalpies by 0.05 eV per atom and volumes by 1.5% on average. Its competing phases and elements may have used any of our builds. Put on one zero, their energies agreed within 0.13 meV per atom in nine of ten, but about one magnetic run in fifty ended in another state."}, "notes": ["The values with spin–orbit coupling rest on a further run, with no atom moved. All the others leave it out.", "The hull is built from a list of measured and predicted phases of these elements, in the same method. Most of those were relaxed by a learned potential and then loosely by DFT, which in a few left the potential's cell as it was.", "The states at the Fermi level are averaged over about 0.1 eV.", "A label such as Ca1 counts that element's sites, in the structure's order.", "The formation energy is relative to fcc Ca, grey Sn and diamond Ge.", "Our list of phases has no other structure of this formula, so none was compared.", "r²SCAN puts grey tin, the reference for Sn, about 0.1 eV per atom too far below white tin, the metal (against the real difference in Mehl et al., arXiv:2010.07168). So a metal's formation energy can be about 0.1 eV too high for each Sn atom, as our fit to measured intermetallics also finds, with a wide scatter. That changes its energy above the hull only where elemental Sn is a competing phase."], "caution": "Some of these results are doubtful; see the notes after them.", "values": {"formation_energy_eV_per_atom": -0.517, "energy_above_hull_meV_per_atom": 72, "cohesive_energy_eV_per_atom": 3.46, "band_gap_eV": 0.0, "states_at_fermi_level_per_eV_per_atom": 0.36, "unenhanced_sommerfeld_coefficient_mJ_per_K2_per_mol_of_atoms": 0.85, "density_g_per_cm3": 4.99, "volume_Å3_per_atom": 27.23, "magnetic_order": "none", "formation_energy_with_spin_orbit_eV_per_atom": -0.518, "band_gap_with_spin_orbit_eV": 0.0, "states_at_fermi_level_with_spin_orbit_per_eV_per_atom": 0.36, "dimensions_of_bonding": 3, "is_polar": false, "nearest_neighbours_Å": {"Ge–Ge": 2.51, "Sn–Ge": 2.77, "Sn–Sn": 2.97, "Ca–Ge": 3.17}, "neighbours": {"Ca1": "4 Ge (2 at 3.23 and 2 at 3.28 Å) and 6 Sn (2 at 3.36, 2 at 3.37 and 2 at 3.49 Å)", "Ca2": "2 Ge at 3.17 Å and 8 Sn (2 at 3.29, 2 at 3.37 and 4 at 3.47 Å)", "Sn1": "4 Sn (2 at 3.00 and 2 at 3.06 Å) and 4 Ca at 3.29 Å", "Sn2": "1 Ge at 2.77 Å, 3 Sn (1 at 2.97, 1 at 3.00 and 1 at 3.47 Å) and 6 Ca (2 at 3.37, 2 at 3.47 and 2 at 3.49 Å)", "Sn3": "1 Ge at 2.78 Å, 3 Sn (1 at 3.02, 1 at 3.06 and 1 at 3.47 Å) and 6 Ca (2 at 3.36, 2 at 3.37 and 2 at 3.47 Å)", "Ge": "1 Ge at 2.51 Å, 2 Sn at 2.77 and 2.78 Å and 6 Ca (2 at 3.17, 2 at 3.23 and 2 at 3.28 Å)"}, "shortest_distances_of_other_pairs_Å": {"Ca–Ca": 3.96}, "lowest_mixture_of_other_formulas": [{"formula": "CaSn2", "space_group": "R-3m", "share_of_atoms": 0.545, "formation_energy_eV_per_atom": -0.548, "structure_is_by_analogy": true}, {"formula": "CaGe2", "space_group": "R-3m", "share_of_atoms": 0.273, "formation_energy_eV_per_atom": -0.56, "structure_is_from": "the Materials Project"}, {"formula": "CaSn", "space_group": "Cmcm", "share_of_atoms": 0.182, "formation_energy_eV_per_atom": -0.75, "structure_is_from": "the Materials Project"}], "energy_above_that_mixture_meV_per_atom": 72}, "structure": {"cell": {"a": 7.531, "b": 4.513, "c": 8.836, "beta": 94.36}, "sites": [["Ca", "2m", 0.2672, 0, 0.59], ["Ca", "2m", 0.287, 0, 0.1368], ["Sn", "1b", 0, 0.5, 0], ["Sn", "2n", 0.0478, 0.5, 0.3398], ["Sn", "2n", 0.3627, 0.5, 0.8662], ["Ge", "2n", 0.416, 0.5, 0.3716]], "relaxed_in": "r²SCAN", "before_relaxation": {"source": "a calculated one from the Alexandria database", "space_group": "P2/m", "cell": {"a": 8.109, "b": 3.614, "c": 10.246, "beta": 100.64}, "sites": [["Ca", "2m", 0.2655, 0, 0.5891], ["Ca", "2m", 0.3161, 0, 0.1506], ["Sn", "1b", 0, 0.5, 0], ["Sn", "2n", 0.0488, 0.5, 0.3203], ["Sn", "2n", 0.3341, 0.5, 0.8768], ["Ge", "2n", 0.4137, 0.5, 0.3863]]}}, "notes_on_the_results": {"notes": ["DFT reaches this structure both by itself and after a learned potential has taken the relaxation's first steps. No distortion of lower symmetry was looked for, except any that an order of spins or orbitals brings, so the crystal may be unstable against one.", "The crystal's relaxation moved far from the starting structure.", "No moments survive from a start with parallel spins."]}, "run_times": {"relaxation_and_ground_state": ["The learned potential PET-MAD, first guess at the structure, which DFT may not use (11 atoms): 20 s on 4 vCPUs (AMD EPYC).", "r²SCAN single point, 3 runs (11 atoms): from 12 s (120 k-points, light settings) to 22 s (36 k-points, spin-polarised) on 4 vCPUs, summing to 54 s.", "r²SCAN single point, 2 runs (11 atoms): 7 s (120 k-points, spin-polarised, light settings) and 13 s (320 k-points) on 16 vCPUs (AMD EPYC).", "r²SCAN relaxation, 5 runs (11 atoms): from 10 s (60 k-points, 6 steps) to 28 s (140 k-points, 12 steps) on 16 vCPUs (AMD EPYC), summing to 90 s.", "r²SCAN single point with band energies (11 atoms, 168 k-points, bands at 218 k-points): 17 s on 16 vCPUs (AMD EPYC).", "r²SCAN single point with density of states (11 atoms, 72 k-points, 576-point k-mesh for the density of states): 15 s on 16 vCPUs (AMD EPYC).", "r²SCAN+SOC single point with density of states (11 atoms, 72 k-points, 576-point k-mesh for the density of states): 43 s on 16 vCPUs (AMD EPYC).", "Together these used 54 vCPU-minutes."]}}